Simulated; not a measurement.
{"property": "cleavage", "host": "NiSi", "host_structure": "MnP-type", "plane": "(0 0 1)", "series": ["The cleavage of MnP-type NiSi", "The cleavage of MnP-type crystals on (0 0 1)"], "definition": "The work of separation is the energy to part the crystal at a cut, per unit area, and so is the sum of the two new faces' energies. The rigid one moves the two sides apart with no atom relaxed, and the traction is its slope with the opening. The cut is the one with the lowest relaxed work that was found in the plane's own cell, and the lowest work also counts any wider cell that was searched. Griffith's toughness is the stress intensity at which a sharp mode-I crack on this plane releases the lowest work, by anisotropic elasticity in plane strain. It is given as a range over the directions of the crack's front. It leaves out lattice trapping and plastic flow, so a ductile metal's real toughness is far higher. The z axis is the plane's normal, so a slab's upper face is (0 0 1).", "method": "r²SCAN in VASP 6.6.1 (a patched build), on 24 atoms that are 16.7 Å thick, in a cell of 3.35 × 5.11 Å, with about 12.5 Å of vacuum once they're apart. The learned potential PET-MAD ranked 7 cuts of the plane's own cell, and searched the lowest for other forms, in 130 relaxations from shakes and bursts of heat. It searched 3 doubled cells likewise, for reconstructions and stepped cuts, in 1018 more. r²SCAN then relaxed the starts that are listed, and every value and structure here is DFT's. No atom was added or removed, and a reconstruction of a longer period would be missed. Proposed forms in which a layer peels off were left out, since in a metastable crystal they begin another phase. So were clean faces on which the search's heat or hard shakes had put an atom on another element's site, or sunk one metal below another, which takes diffusion. The slab's middle, with 6 of its atoms, was held as in the crystal. The rest was relaxed on 32 k-points, and the energy is on 80 k-points, with Methfessel–Paxton smearing of 0.2 eV and, where its faces differ, a dipole correction. A relaxation had that only if the slab has a gap and its two vacuum levels differ by over 1 eV. The closed cell has the same points in the plane, and its cut was opened by lengthening its third vector, with fewer points along that as it opens, which can move the curve's tail by up to 3% of the work. All values are from plane waves to 600 eV and the PAW datasets Ni_sv_GW and Si. Stresses were corrected for the basis's Pulay stress. Moments, parallel on each face, were tried on any d elements among the atoms that lose bonds. A magnetic state is given if it's over 4 meV lower, so where moments are just setting in, a traction can be too high by a few per cent of the peak. PBEsol, RPBE and r²SCAN+rVV10 repeated the key energies, and the traction at r²SCAN's peak, as single points on its structures, strained to their own lattices, but for r²SCAN+rVV10, which is on r²SCAN's. The other functionals had the starting moments of r²SCAN's magnetic states, and tried no others. Bader's charges are from critic2. Neighbours are listed out to 2.76 Å, or to 1.22 times the nearest one's distance if that is more, and gaps are those on the k-mesh. There is no spin–orbit coupling, zero-point motion or temperature.", "known_errors": "The main method missed its check against published measurements, most of them taken from abstracts or at second hand: Griffith's toughness was off by 64% (1.3 MPa√m) at the median of 12 measured planes of metallic crystals, and too low in 9, as plastic flow adds to the real one, and the order was right in 60% of the pairs whose measurements differ by over 30%. The plane of lowest toughness was one that is seen to cleave most readily in 36 of 47 crystals. In a sample of planes, a finer k-mesh or a thicker slab moved the work by under 1%, but by 3% where a face reconstructs deeply. Single points in a second code, our DFT code, on the same structures gave most works within 2%, and all within about 4%. With dispersion a slab still attracts its images: twice the vacuum raised such functionals' works by up to 0.013 J/m², which is 3% of a layered crystal's. A harder search of the wider cells was then added wherever a wider form competes, except in metallic elements, but such a plane may have a still lower one. The traction is that of the cut of the lowest rigid work, and on the learned potential another cut's peak is over 10% lower in 4% of planes.", "rigid_work_of_separation_J_per_m2": {"r2SCAN": 4.39, "PBEsol": 4.53, "RPBE": 3.59, "r2SCAN+rVV10": 4.94}, "relaxed_work_of_separation_J_per_m2": {"r2SCAN": 4.14, "PBEsol": 4.29, "RPBE": 3.41, "r2SCAN+rVV10": 4.68}, "relaxed_work_of_separation_in_a_wider_cell_J_per_m2": {"r2SCAN": 3.85, "PBEsol": 4.07, "RPBE": 3.13, "r2SCAN+rVV10": 4.41}, "agreement_on_the_lowest_work": "The methods span 1.28 J/m², or 33% of their mean size.", "peak_traction_GPa": {"r2SCAN": 30.7, "PBEsol": 30.9, "RPBE": 26.4, "r2SCAN+rVV10": 31.9}, "agreement_on_the_traction": "The methods span 5.5 GPa, or 18% of their mean size.", "opening_at_the_peak_r2SCAN_ang": 0.6, "Griffith_toughness_r2SCAN_MPa_sqrt_m": [0.91, 1.03], "stiffness_along_the_normal_r2SCAN_GPa": 257, "cut": {"bonds_broken_in_the_cell": "2 Ni–Si of 2.26 Å, 2 Ni–Si of 2.36 Å, 2 Si–Si of 2.65 Å, 2 Ni–Ni of 2.69 Å", "outermost_atoms": "1 Si on both faces", "gap_between_its_atomic_planes_ang": 0.93, "bonds_broken_per_nm2": 46.8, "rigid_work_per_broken_bond_r2SCAN_eV": 0.59}, "perfect_crystal_r2SCAN": {"space_group": "Pnma (62)", "conventional_cell_to_which_the_indices_refer": {"a_ang": 5.11, "b_ang": 3.347, "c_ang": 5.561}, "atoms": [{"element": "Si", "neighbours_ang": "1 Ni at 2.264, 2 Ni at 2.304, 1 Ni at 2.363, 2 Ni at 2.389, 2 Si at 2.646", "bader_charge_e": 0.56}, {"element": "Ni", "neighbours_ang": "1 Si at 2.264, 2 Si at 2.304, 1 Si at 2.363, 2 Si at 2.389, 2 Ni at 2.644, 2 Ni at 2.686", "bader_charge_e": -0.56}]}, "rigid_opening_r2SCAN": {"columns": ["opening_ang", "energy_J_per_m2", "traction_GPa"], "rows": ["0 | 0.0 | -0.48", "0.15 | 0.137 | 17.1", "0.3 | 0.47 | 26.4", "0.45 | 0.899 | 29.9", "0.6 | 1.358 | 30.7", "0.8 | 1.948 | 27.9", "1.05 | 2.588 | 23.4", "1.4 | 3.271 | 16.2", "1.9 | 3.874 | 8.0", "2.6 | 4.186 | 2.74", "3.6 | 4.332 | 0.57", "apart | 4.39 | –"]}, "starts_on_the_coarser_mesh_r2SCAN": [{"start": "the rigid cut", "work_J_per_m2": 4.14, "ended": "as the one given"}, {"start": "the rigid cut", "cut": {"bonds_broken_in_the_cell": "1 Ni–Si of 2.26 Å, 2 Ni–Si of 2.30 Å, 3 Ni–Si of 2.36 Å, 2 Ni–Si of 2.39 Å, 2 Ni–Ni of 2.64 Å, 2 Si–Si of 2.65 Å", "outermost_atoms": "1 Si on the upper face and 1 Ni on the lower", "shape": "the sides interlock by 0.58 Å"}, "work_J_per_m2": 4.94}, {"start": "the rigid cut", "cut": {"bonds_broken_in_the_cell": "4 Ni–Si of 2.30 Å, 2 Ni–Si of 2.36 Å, 2 Ni–Ni of 2.64 Å", "outermost_atoms": "1 Ni on both faces", "gap_between_its_atomic_planes_ang": 0.68}, "work_J_per_m2": 5.23}, {"start": "the potential's lowest", "cut": {"bonds_broken_in_the_cell": "1 Ni–Si of 2.26 Å, 2 Ni–Si of 2.30 Å, 3 Ni–Si of 2.36 Å, 2 Ni–Si of 2.39 Å, 2 Ni–Ni of 2.64 Å, 2 Si–Si of 2.65 Å", "outermost_atoms": "1 Si on the upper face and 1 Ni on the lower", "shape": "the sides interlock by 0.58 Å"}, "work_J_per_m2": 4.72}, {"start": "a shake of the best", "work_J_per_m2": 4.14}, {"start": "the potential's lowest", "cells": 2, "work_J_per_m2": 3.85, "ended": "as the one given"}, {"start": "the potential's lowest", "cells": 2, "work_J_per_m2": 3.94}], "relaxed_slab_r2SCAN": {"work_function_eV": 4.55, "outermost_atoms_of_either_face": [{"element": "Si", "depth_ang": 0.0, "moved_outwards_ang": -0.19, "moved_sideways_ang": 0.05, "neighbours_ang": "2 Ni at 2.241, 2 Ni at 2.290", "bader_charge_e": 0.49}, {"element": "Ni", "depth_ang": 0.48, "moved_outwards_ang": -0.08, "moved_sideways_ang": 0.06, "neighbours_ang": "2 Si at 2.266, 3 Si at 2.289, 1 Ni at 2.570, 1 Ni at 2.689", "bader_charge_e": -0.61}, {"element": "Ni", "depth_ang": 1.1, "moved_outwards_ang": -0.02, "moved_sideways_ang": 0.0, "neighbours_ang": "3 Si at 2.244, 2 Si at 2.357, 1 Ni at 2.570, 2 Ni at 2.673, 1 Ni at 2.689", "bader_charge_e": -0.56}, {"element": "Si", "depth_ang": 1.6, "moved_outwards_ang": 0.06, "moved_sideways_ang": 0.02, "neighbours_ang": "2 Ni at 2.266, 1 Ni at 2.290, 2 Ni at 2.357, 1 Ni at 2.420, 2 Si at 2.697", "bader_charge_e": 0.55}], "structure": {"cell_ang": [[3.347, 0.0, 0.0], [0.0, 5.11, 0.0], [0.0, 0.0, 28.3]], "atoms_ang": ["Si -2.510 1.591 6.439", "Ni -0.837 0.103 6.918", "Ni -0.837 2.596 7.540", "Si -2.510 4.178 8.042", "Si -0.837 0.927 9.051", "Ni -2.510 2.521 9.623", "Ni -2.510 5.070 10.292", "Si -0.837 3.469 10.876", "Si -2.510 1.641 11.810", "Ni -0.837 0.040 12.395", "Ni -0.837 2.595 13.076", "Si -2.510 4.197 13.661", "Si -0.837 0.913 14.591", "Ni -2.510 2.515 15.176", "Ni -2.510 5.069 15.857", "Si -0.837 3.469 16.441", "Si -2.510 1.641 17.375", "Ni -0.837 0.040 17.960", "Ni -0.837 2.588 18.629", "Si -2.510 4.182 19.201", "Si -0.837 0.931 20.210", "Ni -2.510 2.513 20.712", "Ni -2.510 5.007 21.334", "Si -0.837 3.518 21.813"]}}, "slab_in_the_wider_cell_r2SCAN": {"cell": "5.11 × 6.69 Å", "sort": "a reconstruction of the same cut", "work_function_eV": 4.5, "outermost_atoms_of_either_face": [{"element": "Si", "depth_ang": 0.0, "neighbours_ang": "2 Ni at 2.249, 2 Ni at 2.297, 1 Si at 2.625", "bader_charge_e": 0.44}, {"element": "Si", "depth_ang": 0.36, "neighbours_ang": "2 Ni at 2.230, 2 Ni at 2.285, 1 Si at 2.506", "bader_charge_e": 0.44}, {"element": "Ni", "depth_ang": 0.64, "neighbours_ang": "1 Si at 2.213, 1 Si at 2.248, 2 Si at 2.283, 1 Si at 2.371, 1 Ni at 2.562, 1 Ni at 2.741", "bader_charge_e": -0.62}, {"element": "Ni", "depth_ang": 0.65, "neighbours_ang": "1 Si at 2.212, 1 Si at 2.250, 2 Si at 2.284, 1 Si at 2.368, 1 Ni at 2.561, 1 Ni at 2.741", "bader_charge_e": -0.62}, {"element": "Ni", "depth_ang": 1.15, "neighbours_ang": "1 Si at 2.230, 1 Si at 2.282, 1 Si at 2.296, 1 Si at 2.314, 1 Si at 2.462, 1 Ni at 2.561, 1 Ni at 2.602, 1 Ni at 2.741", "bader_charge_e": -0.44}], "structure": {"cell_ang": [[0.0, 5.11, 0.0], [-6.694, 0.0, 0.0], [0.0, 0.0, 28.3]], "atoms_ang": ["Si -2.512 1.902 6.653", "Ni -1.052 0.166 6.938", "Ni -0.555 2.628 7.440", "Si -2.512 4.008 8.012", "Si -0.815 0.989 9.053", "Ni -2.520 2.496 9.630", "Ni -2.515 5.070 10.259", "Si -0.847 3.478 10.881", "Si -2.511 1.621 11.820", "Ni -0.837 0.040 12.395", "Ni -0.837 2.595 13.076", "Si -2.511 4.197 13.660", "Si -0.837 0.913 14.591", "Ni -2.511 2.515 15.175", "Ni -2.511 5.070 15.856", "Si -0.837 3.489 16.431", "Si -2.501 1.631 17.370", "Ni -0.833 0.040 17.992", "Ni -0.828 2.614 18.621", "Si -2.533 4.121 19.198", "Si -0.836 1.102 20.239", "Ni -2.793 2.482 20.812", "Ni -2.296 4.943 21.314", "Si -0.836 3.208 21.598", "Si 0.836 1.206 6.292", "Ni 2.723 0.166 6.935", "Ni 2.226 2.628 7.442", "Si 0.834 4.341 8.022", "Si 2.479 0.986 9.050", "Ni 0.832 2.563 9.640", "Ni 0.833 5.084 10.289", "Si 2.510 3.480 10.882", "Si 0.835 1.654 11.809", "Ni 2.510 0.040 12.395", "Ni 2.510 2.595 13.076", "Si 0.836 4.197 13.660", "Si 2.510 0.913 14.591", "Ni 0.836 2.515 15.175", "Ni 0.836 5.070 15.856", "Si 2.511 3.456 16.442", "Si 0.836 1.629 17.370", "Ni 2.514 0.025 17.963", "Ni 2.515 2.546 18.611", "Si 0.868 4.124 19.201", "Si 2.512 0.768 20.229", "Ni 1.120 2.482 20.809", "Ni 0.623 4.943 21.316", "Si 2.510 3.904 21.959"]}}, "run_times": ["r²SCAN relaxation of the crystal, in VASP (8 atoms): 1,353 s on 32 vCPUs (AMD EPYC).", "a search of cuts and their faces on the learned potential PET-MAD (24 atoms): 315 s on 16 vCPUs (AMD EPYC).", "r²SCAN relaxation of a slab, in VASP, 8 runs (24 to 48 atoms): 1,089 to 15,263 s each on 32 vCPUs (AMD EPYC, Intel Xeon).", "r²SCAN trial of moments, in VASP, 2 runs (24 to 48 atoms): 817 to 4,581 s each on 32 vCPUs (AMD EPYC).", "r²SCAN relaxation of a slab, from a shake, in VASP (24 atoms): 6,373 s on 32 vCPUs (AMD EPYC).", "r²SCAN single point of a slab, in VASP, 7 runs (24 to 48 atoms): 304 to 5,624 s each on 32 vCPUs (AMD EPYC).", "r²SCAN single point of the closed cell, in VASP (24 atoms): 688 s on 32 vCPUs (AMD EPYC).", "r²SCAN single point of a partly opened cut, in VASP, 10 runs (24 atoms): 423 to 1,159 s each on 32 vCPUs (AMD EPYC, Intel Xeon).", "PBEsol relaxation of the crystal, in VASP (8 atoms): 310 s on 32 vCPUs (AMD EPYC).", "PBEsol single point of the closed cell, in VASP (24 atoms): 389 s on 32 vCPUs (AMD EPYC).", "PBEsol single point of a slab, in VASP, 4 runs (24 to 48 atoms): 478 to 3,345 s each on 32 vCPUs (AMD EPYC, Intel Xeon).", "PBEsol single point of a partly opened cut, in VASP (24 atoms): 536 s on 32 vCPUs (AMD EPYC).", "RPBE relaxation of the crystal, in VASP (8 atoms): 502 s on 32 vCPUs (AMD EPYC).", "RPBE single point of the closed cell, in VASP (24 atoms): 276 s on 32 vCPUs (Intel Xeon).", "RPBE single point of a slab, in VASP, 4 runs (24 to 48 atoms): 298 to 3,191 s each on 32 vCPUs (AMD EPYC, Intel Xeon).", "RPBE single point of a partly opened cut, in VASP (24 atoms): 414 s on 32 vCPUs (AMD EPYC).", "r²SCAN+rVV10 single point of the closed cell, in VASP (24 atoms): 413 s on 32 vCPUs (Intel Xeon).", "r²SCAN+rVV10 single point of a slab, in VASP, 4 runs (24 to 48 atoms): 570 to 5,170 s each on 32 vCPUs (AMD EPYC).", "r²SCAN+rVV10 single point of a partly opened cut, in VASP (24 atoms): 717 s on 32 vCPUs (AMD EPYC).", "a search of faces in a wider cell on the learned potential PET-MAD, 7 runs (48 atoms): 465 to 1,106 s each on 16 vCPUs (AMD EPYC, Intel Xeon).", "r²SCAN phonons and stiffness of the unstrained crystal, in VASP (32 atoms): 7,366 s on 32 vCPUs (AMD EPYC)."]}